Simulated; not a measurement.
{"formula": "LiSrIrH6", "space_group": "F-43m", "property": "band gap", "method": {"name": "HSE06, without phonons or spin–orbit coupling, but for the values that name the coupling", "program": "dft", "known_error": "In our tests on nine compounds of Pd, Pt or Ir without moments, none an oxide, fluoride or chloride, HSE06 missed the measured gap by 0.3 eV on average, either way."}, "notes": ["If this gap lies between the filled and the empty d levels of Ir, excitations within that shell can absorb light far below it.", "The change that spin–orbit coupling makes to the gap is from HSE06 made self-consistent with it."], "values": {"band_gap_eV": 4.77, "gap_type": "direct", "valence_top_at": "X", "conduction_bottom_at": "X", "least_direct_gap_eV": 4.77, "band_gap_with_spin_orbit_eV": 4.43, "gap_type_with_spin_orbit": "indirect", "least_direct_gap_with_spin_orbit_eV": 4.48}, "structure": {"cell": {"a": 7.313}, "sites": [["Li", "4a", 0, 0, 0], ["Sr", "4b", 0.5, 0.5, 0.5], ["Ir", "4c", 0.25, 0.25, 0.25], ["H", "24g", 0.0219, 0.25, 0.25]], "relaxed_in": "r²SCAN", "starting_structure": "a calculated one, made by putting other elements into a structure from the Materials Project or the Crystallography Open Database and relaxing it with the learned potential PET-OMat"}, "ground_state": {"method": "r²SCAN", "program": "dft", "energy_above_hull_meV_per_atom": 0, "band_gap_eV": 3.79, "band_gap_with_spin_orbit_eV": 3.49, "magnetic_order": "none"}, "notes_on_the_results": {"notes": ["The valence bands are as high at W, to within 0.01 eV."]}, "run_times": {"this_property": ["HSE06 single point (9 atoms, 4×4×4 k-mesh): 5 s on 16 vCPUs (AMD EPYC).", "HSE06 single point with band energies (9 atoms, 4×4×4 k-mesh, bands at 2 k-points): 5 s on 16 vCPUs (AMD EPYC).", "HSE06+SOC single point with band energies (9 atoms, 4×4×4 k-mesh, bands at 2 k-points): 30 s on 16 vCPUs (AMD EPYC).", "Together these used 11 vCPU-minutes."]}}